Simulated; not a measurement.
{"formula": "Yb2(C2O4)(HPO3)2·4H2O", "space_group": "P-1", "property": "magnetic ground state among collinear orders", "method": {"name": "r²SCAN", "program": "dft", "known_error": "On compounds of Ce, Yb and the actinides in our tests, it told rightly whether a magnet has a net moment or is an antiferromagnet in 29 of 41, and gave moments to 30 of 43 that have no magnetic order."}, "notes": ["The formula unit of a net moment is YbH₅CPO₇.", "The moments are spins alone, and a site's is that within a sphere whose radius is about 0.4 of its atom's shortest bond.", "The values with spin–orbit coupling rest on a further run, with no atom moved and the spins started along c. All the others leave it out.", "r²SCAN binds trivalent Yb too weakly, by about 0.6 eV for each Yb atom beyond its usual error, and divalent YbCl₂ by 0.4, in our tests against measurement. It also puts Yb's filled 4f levels too high, which narrows the gap of a compound of divalent Yb or closes it.", "Beside the open 4f shell of trivalent Ce, Eu or Yb, the gap in r²SCAN usually opens at the 4f levels, and was 4 to 8 times too narrow in our tests on five oxides.", "With spin–orbit coupling a gap in r²SCAN is usually too narrow, so it needn't be nearer the real one than the gap without."], "caution": "Some of these results are doubtful; see the notes after them.", "structure": {"cell": {"a": 6.391, "b": 6.794, "c": 7.49, "alpha": 110.76, "beta": 94.76, "gamma": 91}, "sites": [["Yb", "2i", 0.1239, 0.2199, 0.4338], ["H", "2i", 0.1695, 0.5164, 0.8153], ["H", "2i", 0.2766, 0.3208, 0.8532], ["H", "2i", 0.3903, 0.7082, 0.2922], ["H", "2i", 0.5481, 0.1549, 0.9346], ["H", "2i", 0.5436, 0.7612, 0.8694], ["C", "2i", 0.0681, 0.9092, -0.0002], ["P", "2i", 0.3317, 0.7438, 0.4757], ["O", "2i", 0.0662, 0.7591, 0.8421], ["O", "2i", 0.1699, 0.9247, 0.1541], ["O", "2i", 0.1788, 0.5634, 0.4651], ["O", "2i", 0.1975, 0.9399, 0.5349], ["O", "2i", 0.2003, 0.3677, 0.7572], ["O", "2i", 0.4242, 0.2152, 0.9952], ["O", "2i", 0.468, 0.2315, 0.3927]], "relaxed_in": "r²SCAN", "starting_structure": "a measured one from the Crystallography Open Database"}, "values": {"magnetic_order": "ferromagnetic", "kind_of_order_is_decided_in_this_method": false, "net_moment_μB_per_formula_unit": 1.0, "magnetisation_T": 0.077, "site_moments_μB": {"Yb": 0.95}, "with_spin_orbit": {"sizes_of_spin_moments_μB": {"Yb": 0.88}, "net_spin_moment_μB_per_formula_unit": 0.92}, "without_it_on_the_same_k_points": {"sizes_of_spin_moments_μB": {"Yb": 0.95}, "net_spin_moment_μB_per_formula_unit": 1.0}, "list_of_orders": [{"order": "spins opposed in none of the Yb–Yb pairs at 3.82 Å, none at 3.97 Å, all at 5.87 Å and all at 6.17 Å", "energy_meV_per_magnetic_atom": -0.2}, {"order": "spins opposed in none of the Yb–Yb pairs at 3.82 Å, none at 3.97 Å, none at 5.87 Å and all at 6.17 Å", "energy_meV_per_magnetic_atom": -0.1}, {"order": "spins opposed in none of the Yb–Yb pairs at 3.82 Å, all at 3.97 Å, none at 5.87 Å and all at 6.17 Å", "energy_meV_per_magnetic_atom": -0.1}, {"order": "spins opposed in none of the Yb–Yb pairs at 3.82 Å, none at 3.97 Å, all at 5.87 Å and none at 6.17 Å", "energy_meV_per_magnetic_atom": -0.1}, {"order": "parallel spins", "energy_meV_per_magnetic_atom": 0}, {"order": "spins opposed in all of the Yb–Yb pairs at 3.82 Å, none at 3.97 Å, none at 5.87 Å and all at 6.17 Å", "energy_meV_per_magnetic_atom": 0.1}]}, "ground_state": {"method": "r²SCAN", "program": "dft", "energy_above_hull_meV_per_atom": 109}, "notes_on_the_results": {"notes": ["By their coarse meshes of k-points, the list's energies can be several meV off.", "The lowest orders that were compared lie within 1 meV per magnetic atom of each other, so in this method the crystal would order only below about 10 K, if at all, unless other pairs of spins couple more strongly.", "The magnetic order is undecided, since the lowest states are too close to rank with confidence. One of them has opposed spins and no net moment, and the values are for another.", "No state is clearly lower than this one, of those found from 17 collinear starts. The list's distances and energies, per Yb, are from rougher runs with fewer k-points, on the structure relaxed from parallel spins. With the full k-points, and relaxed only where that promised a gain, the best other state lies 0.2 meV per Yb lower. That is so slight that parallel spins are shown by convention. The gap depends on the order: in r²SCAN and on the same k-points, another state, with opposed spins and no net moment, has a gap that is 0.10 eV wider. The list leaves out further states, from −0.1 up."]}}